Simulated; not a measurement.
{"formula": "Na2SrNp2O7", "space_group": "I4/mmm", "property": "band gap", "method": {"name": "HSE06, without phonons or spin–orbit coupling", "program": "dft", "known_error": "We have no test on such magnets, and in our tests on four magnetic dioxides of actinides HSE06 missed the measured gap by 0.3 eV on average."}, "notes": ["HSE06 with spin–orbit coupling isn't set up here for magnets.", "Spin–orbit coupling, which is left out, splits a partly filled f shell, and may change this gap markedly.", "Coordinates of k are in the reciprocal axes of the conventional cell.", "The remaining notes are on the crystal's structure and ground state.", "A partly filled 5f shell has several states in r²SCAN, and a calculation can end in one that is up to 0.1 eV per atom above the lowest, with another gap and another ranking of the magnetic orders.", "The ground state's moments on neptunium are the spins alone, without the orbital moments that spin–orbit coupling brings. The real moments on neptunium, and their order, may be quite different, or they may vanish.", "r²SCAN puts the filled 5f levels of neptunium too high and the empty ones too low, so the real gap may be much wider than r²SCAN's, as it was by 1.5 to 2 eV in our tests of three dioxides.", "r²SCAN can choose the wrong magnetic order, or give one to a crystal that really has none."], "caution": "The crystal's structure or ground state is in some doubt; see the notes after the results.", "values": {"band_gap_eV": 2.54, "gap_type": "indirect", "valence_top_at": "zone-boundary point k = (0, 0, 1)", "conduction_bottom_at": "zone-boundary point k = (0.5, 0.5, 0)", "least_direct_gap_eV": 2.99, "least_direct_gap_at": "Γ", "band_gap_with_spin_orbit_eV": null}, "structure": {"cell": {"a": 4.33, "c": 19.683}, "sites": [["Na", "4d", 0, 0.5, 0.25], ["Sr", "2a", 0, 0, 0], ["Np", "4e", 0, 0, 0.3929], ["O", "2b", 0, 0, 0.5], ["O", "4e", 0, 0, 0.2912], ["O", "8g", 0, 0.5, 0.0936]], "relaxed_in": "r²SCAN", "starting_structure": "a calculated one from the Alexandria database"}, "ground_state": {"method": "r²SCAN", "program": "dft", "energy_above_hull_meV_per_atom": 90, "band_gap_eV": 0.63, "band_gap_with_spin_orbit_eV": 0.37, "magnetic_order": "antiferromagnetic"}, "notes_on_the_results": {"notes": ["The remaining notes are on the crystal's structure and ground state.", "A distortion to a lower symmetry strains the crystal by up to 0.8% and shifts atoms by up to 0.03 Å, which is averaged out in the structure that is given."]}, "run_times": {"this_property": ["HSE06 single point with band energies, 2 runs (12 atoms, 45 k-points, bands at 6 k-points, spin-polarised): 4.1 to 6.6 min each on 16 vCPUs (Intel Xeon).", "PBEsol+U single point, 2 runs (12 atoms, 20 k-points, spin-polarised): 29 to 42 s each on 4 vCPUs (Intel Xeon).", "PBEsol+U search for the lowest filling of the orbitals (12 atoms, 20 k-points, spin-polarised, light settings): 84 s on 4 vCPUs (Intel Xeon).", "Together these used 3.0 vCPU-hours."]}}